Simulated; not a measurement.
{"formula": "MgCr2O7", "space_group": "P2_1", "property": "electric field gradients and quadrupole couplings", "method": {"name": "r²SCAN", "program": "dft", "known_error": "In our tests on 74 crystals, 83 quadrupole couplings of various elements lay typically 10% from the measured ones, and within 25% four times in five, though small ones can be far off."}, "notes": ["The gradients are for atoms at rest. Vzz is the tensor's principal value of largest size. A coupling is the size of eQVzz/h, for the isotope's tabulated quadrupole moment Q (Stone, IAEA, INDC(NDS)-0833, 2021). A site's number counts its element's sites in the structure's order.", "The remaining notes are on the crystal's structure and ground state.", "In a chromate or an alkali metal's vanadate, the gap in r²SCAN can be too wide, as four were by 15 to 23% in our tests."], "caution": "Some of these results are doubtful; see the notes after them.", "structure": {"cell": {"a": 6.669, "b": 6.744, "c": 6.56, "beta": 103.74}, "sites": [["Mg", "2a", 0.03, 0, 0.1471], ["Cr", "2a", 0.0828, 0.5017, 0.348], ["Cr", "2a", 0.4384, 0.5817, 0.7591], ["O", "2a", 0.0316, 0.6904, 0.1894], ["O", "2a", 0.0477, 0.3064, 0.1996], ["O", "2a", 0.0592, -0.0009, 0.4865], ["O", "2a", 0.2784, 0.498, 0.8899], ["O", "2a", 0.3334, 0.5097, 0.4933], ["O", "2a", 0.3317, 0.9881, 0.1596], ["O", "2a", 0.4433, 0.8135, 0.7668]], "relaxed_in": "r²SCAN", "starting_structure": "a calculated one from the Alexandria database"}, "values": {"sites": {"Mg": {"Vzz_1e21_V_per_m2": 2.43, "asymmetry": 0.86, "Vzz_axis": "towards a neighbouring O", "isotope": "25Mg", "quadrupole_coupling_size_MHz": 11.7, "highest_NQR_line_MHz": 3.16}, "Cr1": {"Vzz_1e21_V_per_m2": 2.61, "asymmetry": 0.69, "isotope": "53Cr", "quadrupole_coupling_size_MHz": 9.47, "highest_NQR_line_MHz": 5.1}, "Cr2": {"Vzz_1e21_V_per_m2": 5.63, "asymmetry": 0.19, "isotope": "53Cr", "quadrupole_coupling_size_MHz": 20.4, "highest_NQR_line_MHz": 10.3}, "O1": {"Vzz_1e21_V_per_m2": 3.72, "asymmetry": 0.96, "isotope": "17O", "quadrupole_coupling_size_MHz": 2.3, "highest_NQR_line_MHz": 0.613}, "O2": {"Vzz_1e21_V_per_m2": 3.94, "asymmetry": 0.9, "isotope": "17O", "quadrupole_coupling_size_MHz": 2.44, "highest_NQR_line_MHz": 0.656}, "O3": {"Vzz_1e21_V_per_m2": -3.56, "asymmetry": 0.7, "isotope": "17O", "quadrupole_coupling_size_MHz": 2.2, "highest_NQR_line_MHz": 0.612}, "O4": {"Vzz_1e21_V_per_m2": -5.7, "asymmetry": 0.52, "isotope": "17O", "quadrupole_coupling_size_MHz": 3.53, "highest_NQR_line_MHz": 1.01}, "O5": {"Vzz_1e21_V_per_m2": 5.84, "asymmetry": 0.45, "isotope": "17O", "quadrupole_coupling_size_MHz": 3.62, "highest_NQR_line_MHz": 1.05}, "O6": {"Vzz_1e21_V_per_m2": -5.55, "asymmetry": 0.57, "isotope": "17O", "quadrupole_coupling_size_MHz": 3.43, "highest_NQR_line_MHz": 0.974}, "O7": {"Vzz_1e21_V_per_m2": -4.47, "asymmetry": 0.98, "isotope": "17O", "quadrupole_coupling_size_MHz": 2.76, "highest_NQR_line_MHz": 0.734}}}, "ground_state": {"method": "r²SCAN", "program": "dft", "energy_above_hull_meV_per_atom": 54, "magnetic_order": "none"}, "notes_on_the_results": {"notes": ["Where the asymmetry is near 1, Vzz's sign and axis say little.", "The remaining notes are on the crystal's structure and ground state.", "The crystal's relaxation moved far from the starting structure.", "The crystal lies 54 meV per atom above another structure of this formula, one from our own calculations in space group R-3."]}, "run_times": {"this_property": ["r²SCAN single point with electric field gradients (20 atoms, 144 k-points): 21 s on 16 vCPUs (AMD EPYC)."]}}